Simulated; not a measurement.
{"formula": "Cs4UGe8O20", "space_group": "P2_1/c", "property": "band gap", "method": {"name": "HSE06, without phonons or spin–orbit coupling", "program": "dft", "known_error": "We have no test on such magnets, and in our tests on four magnetic dioxides of actinides HSE06 missed the measured gap by 0.3 eV on average."}, "notes": ["Spin–orbit coupling, which is left out, splits a partly filled f shell, and may change this gap markedly.", "The remaining notes are on the crystal's structure and ground state.", "The ground state's moments on uranium are the spins alone, without the orbital moments that spin–orbit coupling brings. The real moments on uranium, and their order, may be quite different, or they may vanish.", "r²SCAN+U can choose the wrong magnetic order, or give one to a crystal that really has none."], "caution": "The crystal's structure or ground state is in some doubt; see the notes after the results.", "structure": {"cell": {"a": 7.483, "b": 12.467, "c": 14.342, "beta": 121.3}, "sites": [["Cs", "4e", 0.3079, 0.0581, 0.8223], ["Cs", "4e", 0.335, 0.0776, 0.3309], ["U", "2a", 0, 0, 0], ["Ge", "4e", 0.036, 0.608, 0.003], ["Ge", "4e", 0.2057, 0.7297, 0.4012], ["Ge", "4e", 0.2457, 0.7235, 0.6956], ["Ge", "4e", 0.3568, 0.2372, 0.0743], ["O", "4e", 0.0669, 0.6531, 0.8913], ["O", "4e", 0.1357, 0.6106, 0.4335], ["O", "4e", 0.1436, 0.1878, 0.478], ["O", "4e", 0.1297, 0.5991, 0.6527], ["O", "4e", 0.1467, 0.7041, 0.2656], ["O", "4e", 0.1661, 0.0056, 0.5873], ["O", "4e", 0.2583, 0.6994, 0.0984], ["O", "4e", 0.2979, 0.1051, 0.0817], ["O", "4e", 0.479, 0.7505, 0.981], ["O", "4e", 0.4841, 0.1996, 0.7035]], "relaxed_in": "r²SCAN+U (U = 1 eV on uranium)", "starting_structure": "a measured one from the Crystallography Open Database"}, "values": {"band_gap_eV": 2.4, "gap_type": "direct", "valence_top_at": "Γ", "conduction_bottom_at": "Γ", "least_direct_gap_eV": 2.4, "band_gap_with_spin_orbit_eV": null, "sizes_of_the_largest_moments_within_atomic_spheres_μB": {"U": 1.66}}, "ground_state": {"method": "r²SCAN+U", "program": "dft", "energy_above_hull_meV_per_atom": 0, "band_gap_eV": 1.52, "band_gap_with_spin_orbit_eV": 1.35, "magnetic_order": "ferromagnetic", "kind_of_order_is_decided_in_this_method": false}, "notes_on_the_results": {"notes": ["Both edges belong to the majority spin.", "HSE06 with spin–orbit coupling isn't set up here for magnets. The change that the coupling makes in r²SCAN+U would leave a gap of 2.24 eV, but what it does to this partly filled shell there needn't hold in HSE06.", "The remaining notes are on the crystal's structure and ground state.", "The magnetic order is undecided, since the lowest states are too close to rank with confidence. The spins lie 7.5 Å or more apart and hardly couple, so they would be paramagnetic at all but the lowest temperatures.", "The ground state's band edges weren't searched for again with spin–orbit coupling, so its gap with that may be too wide."]}, "run_times": {"this_property": ["HSE06 single point, 2 runs (66 atoms, 4 k-points, spin-polarised): 18 to 23 min each on 32 vCPUs (Intel Xeon).", "PBEsol+U single point, 2 runs (66 atoms, 2 k-points, spin-polarised): 49 s to 2.3 min each on 4 vCPUs (AMD EPYC).", "PBEsol+U search for the lowest filling of the orbitals (66 atoms, 2 k-points, spin-polarised, light settings): 2.6 min on 16 vCPUs (Intel Xeon).", "Together these used 23 vCPU-hours."]}}